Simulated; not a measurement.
{"formula": "Y3Ni2Al7", "space_group": "R-3m", "property": "plasma frequency and Fermi velocity", "method": {"name": "r²SCAN", "program": "The DFT code and BoltzTraP2 26.3.1", "known_error": "In our tests on 28 metals, its plasma frequencies missed the measured ones by 13% in the median and were mostly too high, most of all in the magnets Fe and FeSn, at 1.7 and 2.6 times the measured."}, "notes": ["BoltzTraP2 interpolated the bands from 826 irreducible k-points. The sums over the Fermi surface are at 300 K, without spin–orbit coupling. The plasma frequency is Drude's, unscreened. All electrons are taken to have one mean free path λ, which isn't calculated. Correlations that make electrons heavier are left out."], "values": {"plasma_frequency_eV": 4.14, "rms_fermi_velocity_1e5_m_per_s": 5.18, "resistivity_times_mean_free_path_1e-16_ohm_m2": 15.5, "lowest_plasma_frequency_eV": 3.29, "highest_plasma_frequency_eV": 4.5, "resistivity_times_mean_free_path_along_best_axis_1e-16_ohm_m2": 13.0, "resistivity_times_mean_free_path_along_worst_axis_1e-16_ohm_m2": 24.9}, "structure": {"cell": {"a": 5.431, "c": 25.285}, "sites": [["Y", "3a", 0, 0, 0], ["Y", "6c", 0, 0, 0.1437], ["Ni", "6c", 0, 0, 0.3351], ["Al", "3b", 0, 0, 0.5], ["Al", "18h", 0.1644, 0.8356, 0.2584]], "relaxed_in": "r²SCAN", "starting_structure": "a calculated one from the Alexandria database"}, "ground_state": {"method": "r²SCAN", "program": "dft", "energy_above_hull_meV_per_atom": 17, "magnetic_order": "none"}, "notes_on_the_results": {"notes": ["The plasma frequency is 4.50 eV in the ab plane and 3.29 along c, with a root mean square of 4.14. On their own k-mesh, these sums have 0.44 states per eV and atom at the Fermi level.", "The resistivity times λ is 13.0 × 10⁻¹⁶ Ω m² in the ab plane and 24.9 along c, with a harmonic mean of 15.5."]}, "run_times": {"this_property": ["r²SCAN single point with band energies (12 atoms, 196 k-points, bands at 48 k-points): 12 s on 4 vCPUs (AMD EPYC).", "r²SCAN single point with band energies, 6 runs (12 atoms, 196 k-points): from 8 s (bands at 132 k-points) to 17 s (bands at 826 k-points) on 16 vCPUs (AMD EPYC), summing to 80 s.", "BoltzTraP2, band interpolation and Boltzmann transport, 4 runs (12 atoms): from 3 s (5 bands, 48 irreducible k-points) to 8 s (5 bands, 826 irreducible k-points) on 4 vCPUs (AMD EPYC), summing to 19 s.", "Together these used 23 vCPU-minutes."]}}